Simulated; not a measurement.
{"what": "Modifying a surface, as before an etch: added F, on bare Ir(100)", "coverage": "1 F atom in the cell, which is 0.9 per nm², or 1/16 for each (1×1) cell of the unreconstructed face", "series": "The coverage changes, through 1, 4, 8, 12, 16, 24 and 32 in the cell.", "method": "Plane-wave PAW DFT in our DFT code, with a smooth cutoff centred on 570 eV, a Γ-centred 3×3 mesh, a dipole correction, and Gaussian smearing of 0.2 eV, extrapolated to zero. Slabs and gases were relaxed in r²SCAN+rVV10. RPBE and rev-vdW-DF2 are single points on the r²SCAN+rVV10 structures and lattice, and of those only rev-vdW-DF2 has dispersion. The cell keeps the untreated lattice, so a modified layer can be strained. Energies have no zero-point, thermal or spin–orbit terms, and none is a barrier. Each slab's energy had a search for lower electronic states, spin-polarised ones included. Each gas is the lowest of a few shapes, in each functional's own lowest spin, which needn't be the measured ground state.", "starting_surface": "Ir₈₀, over 117.6 Å². The slab was cut from the bulk crystal, with 5 atomic layers. The lowest 2 are held at the bulk's places. It lacks any reconstruction that needs a larger cell or another number of atoms, which the real clean face can have.", "search": "Basin hopping with short anneals, on the learned potentials PET-MAD-XS and PET-MAD-S (1.6), which have no spin, tried 5,841 structures, with the added atoms on the surface, in its bonds and beneath it. The lowest structures with other added elements were also tried here, first on a learned potential. The surface's own atoms could move, but none was added or lost. A structure didn't count if a molecule had come off, if two like added atoms had bonded, if one lay among the held atoms, or if it stood over 6 Å above the starting top. DFT calculated 5 of them and relaxed 2, with PET-MAD-S choosing the optimiser's steps. DFT ranked them without spin, apart from the few that had a search for lower states. The lowest in this cell needn't be the real surface's form, nor one that it can reach.", "known_errors": "This kind's check against measurements passed for structures, and missed for energies and levels. In r²SCAN+rVV10, 25 bond lengths of adatoms on metals, Si and Ge were off by a mean 1.3% (0.03 Å), and the commonest site was right in all 30 layers, though for I on Ni(100) the lowest structure was a rebuilt one, and not the measured overlayer. It overbound H, O, Cl and I on metals by a mean 12% of the bond to the free atom (0.41 eV in 14 cases, against a mark of 8%), and by 28% in the four with a halogen. On those 14, rev-vdW-DF2 erred by 12% and RPBE by 5%. They take the lowest calculated coverage, which can be below the measured one. In r²SCAN+rVV10, eight changes of a work function, ionisation energy or electron affinity were off by a mean 38% (0.51 eV, against a mark of 25%), and 11 of 12 measured signs were right. The largest error was 87% (2.6 eV), for O on diamond, where the search found a rebuilt layer that the real surface needn't have. Against nine measured enthalpies of reactions among main-group gases, the bare electronic energies were off by a mean 2% (0.16 eV) in r²SCAN+rVV10, 8% in RPBE, 5% in rev-vdW-DF2 and 2% in HSE06. Against four of tungsten's fluorides, which also lack spin–orbit coupling, r²SCAN+rVV10 overbound by a mean 7% (0.9 eV). Removal energies haven't been checked against measurements, and aren't etch rates. They can jump by several eV between coverages, with how well the hole heals. Of about 1,600 whose remaining atoms another calculation also reached, a fifth were over 10% lower with the rest in its lowest known form. RPBE's removal energies can be far below the others'. In one test each on Si, TiN and HfO₂, relaxing the slabs in RPBE at its own volume raised them by 1, 5 and 19% (up to 0.65 eV), which closed under a fifth of that difference. A second search, twice as hard and from another seed, ended over 0.05 eV a cell above or below the first in 3 of 78 plain overlayers, and in 33 of 76 rebuilt layers. Those 33 differed by a median 3% of the mean reaction energy (0.04 eV), and four by over 10%. On the same structures and one k-point, VASP differed from our DFT code by a mean 0.7% in both 173 reaction energies (0.01 eV) and 100 removal energies (0.03 eV).", "lowest_structure_in_r²SCAN+rVV10": "The added atoms lie on the surface, and break none of its back bonds.", "reaction_energies_eV (negative is downhill)": [{"reaction": "1/2 F₂(g) → F(surface)", "mean_from_the_starting_surface": {"r²SCAN+rVV10": -2.97, "RPBE": -2.35, "rev-vdW-DF2": -2.69}, "methods_on_its_sign": "they agree"}, {"reaction": "F(g) → F(surface)", "mean_from_the_starting_surface": {"r²SCAN+rVV10": -3.84, "RPBE": -3.33, "rev-vdW-DF2": -3.87}, "methods_on_its_sign": "they agree"}, {"reaction": "HF(g) → F(surface) + 1/2 H₂(g)", "mean_from_the_starting_surface": {"r²SCAN+rVV10": -0.16, "RPBE": 0.35, "rev-vdW-DF2": 0.02}, "methods_on_its_sign": "they disagree"}], "taking_off_an_atom": {"about": "The energy to take one atom of the surface into the gas, alone or with ligands from within 5 Å. PET-MAD-S ranked up to 12 unlike atoms that have enough within that reach, mostly with only their own and the nearest others, and DFT relaxed what the easiest of those left behind. That had no further search, so each value is an upper bound on its reaction's energy in this cell. A lone atom was taken from a modified site. Bonds and moves are net changes, since a like atom can drop into the hole. Only these products were tried.", "from_this_surface": [{"leaves_as": "Ir(g)", "its_unpaired_electrons_in_r²SCAN+rVV10": 3, "energy_eV": {"r²SCAN+rVV10": 8.24, "RPBE": 6.82, "rev-vdW-DF2": 8.27}, "methods_on_the_sign": "they agree", "bonds_cut": {"Ir–Ir": 8, "Ir–F": 1}, "atoms_tried": 1, "largest_move_of_the_rest_Å": 0.23}], "from_the_starting_surface": [{"leaves_as": "Ir(g)", "its_unpaired_electrons_in_r²SCAN+rVV10": 3, "energy_eV": {"r²SCAN+rVV10": 8.32, "RPBE": 7.08, "rev-vdW-DF2": 8.44}, "methods_on_the_sign": "they agree", "bonds_cut": {"Ir–Ir": 8}, "atoms_tried": 1, "largest_move_of_the_rest_Å": 0.06}]}, "the_modified_layer": {"about": "All in r²SCAN+rVV10, as means over each group. For the surface's own atoms, two numbers are the values before and after the modification. Bonds are judged by distance. A back bond joins two of the starting surface's atoms, other than H and terminal groups, and counts as broken once it's 25% longer or another atom has gone into it. ICOHP (more negative for a stronger covalent bond, and not a bond energy) and the bond order ICOBI come from our DFT code's own, still provisional projection, and compare only between bonds of the same elements. Bader's charges are left out where their basins are in doubt. Löwdin's depend on the projection, and show only trends.", "added_atoms": [{"atoms": "1 F, bonded to 2 Ir", "height_over_those_Å": 1.52, "Bader_charge_e": -0.61, "Löwdin_charge_e": -0.5, "F–Ir": {"length_Å": 2.104, "ICOHP_eV": -2.18, "ICOBI": 0.25}}], "lowest_and_highest_added_atom_over_the_starting_top_Å": [1.59, 1.59], "mean_distance_to_the_nearest_like_added_atom_Å": {"F": 10.84}, "the_surface's_atoms": [{"atoms": "2 Ir, bonded to 1 F of the added atoms", "rise_Å": 0.07, "Bader_charge_e": [-0.06, 0.2], "change_of_Löwdin_charge_e": 0.2, "back_bonds_an_atom": {"before": 8.0, "kept": 8.0}, "kept_back_bonds": {"to": "Ir", "length_Å": [2.673, 2.711], "ICOHP_eV": [-1.62, -1.48], "ICOBI": [0.297, 0.274]}}], "broken_back_bonds_in_the_cell": 0}, "levels_eV": {"work_function_before_and_after": {"r²SCAN+rVV10": [5.73, 5.83], "RPBE": [5.4, 5.49], "rev-vdW-DF2": [5.8, 5.89]}, "its_change": {"r²SCAN+rVV10": 0.09, "RPBE": 0.09, "rev-vdW-DF2": 0.09}}, "other_structures": {"others_that_r²SCAN+rVV10_relaxed_to_within_0.01_to_0.2_eV_a_cell": 0, "some_with_other_sites_or_bonds (which needn't be the next lowest)": [{"r²SCAN+rVV10_energy_above_this_one_eV_a_cell": 0.51, "added_atoms": "1 F bonded to 2 Ir. Broken bonds of the surface's own: 8. New ones: 6."}]}, "structure": {"about": "Relaxed in r²SCAN+rVV10, in Cartesian Å, and without its 32 deepest atoms.", "cell": [[10.844, 0.0, 0.0], [0.0, 10.844, 0.0], [0.0, 0.0, 27.0]], "added": ["F 2.71 6.77 11.17"], "others": ["Ir 1.26 6.78 9.65", "Ir 4.16 6.78 9.65", "Ir 6.78 9.49 9.58", "Ir 6.78 4.06 9.58", "Ir 9.48 9.49 9.58", "Ir 9.48 4.06 9.58", "Ir 1.35 9.51 9.58", "Ir 4.07 9.51 9.58", "Ir 6.81 6.78 9.58", "Ir 9.46 6.78 9.58", "Ir 1.35 4.04 9.58", "Ir 4.07 4.04 9.58", "Ir 6.78 1.36 9.58", "Ir 9.49 1.36 9.58", "Ir 1.35 1.36 9.57", "Ir 4.07 1.36 9.57", "Ir 2.71 8.13 7.80", "Ir 2.71 5.42 7.80", "Ir 5.41 8.13 7.79", "Ir 5.41 5.43 7.79", "Ir 0.01 5.43 7.79", "Ir 0.01 8.13 7.79", "Ir 8.13 0.00 7.77", "Ir 8.13 2.71 7.77", "Ir 2.71 10.84 7.77", "Ir 2.71 2.71 7.77", "Ir 8.13 8.14 7.76", "Ir 8.13 5.42 7.76", "Ir 5.43 10.84 7.76", "Ir 5.43 2.71 7.76", "Ir 10.84 10.84 7.76", "Ir 10.84 2.71 7.76", "Ir 4.07 4.07 5.84", "Ir 4.07 9.48 5.84", "Ir 1.36 4.07 5.84", "Ir 1.36 9.48 5.84", "Ir 4.06 6.78 5.84", "Ir 1.36 6.78 5.84", "Ir 6.78 6.78 5.83", "Ir 9.49 6.78 5.83", "Ir 6.78 1.36 5.83", "Ir 9.49 1.36 5.83", "Ir 4.07 1.36 5.83", "Ir 1.36 1.36 5.83", "Ir 6.78 9.49 5.82", "Ir 9.49 9.49 5.82", "Ir 6.78 4.07 5.82", "Ir 9.49 4.07 5.82"]}, "run_times": ["r²SCAN+rVV10 relaxation of the starting surface in our DFT code, with other functionals' single points (80 atoms): 6,289 s on 16 vCPUs (Intel Xeon).", "r²SCAN+rVV10 relaxations of a gas in our DFT code, with other functionals' single points, 5 runs (1 to 2 atoms): 29 to 1,851 s each on 8 vCPUs (AMD EPYC).", "relaxations with the treatment undone, on the learned potential PET-MAD-S (1.6): 57 s on 32 vCPUs (Intel Xeon).", "r²SCAN+rVV10 relaxations of the surfaces that products leave behind, in our DFT code, with other functionals' single points, 2 runs (79 to 80 atoms): 1,375 to 2,419 s each on 32 vCPUs (Intel Xeon).", "basin hopping on the learned potentials PET-MAD-XS and PET-MAD-S (1.6), 2 runs (81 atoms): 746 to 1,065 s each on 16 vCPUs (Intel Xeon).", "r²SCAN+rVV10 relaxations of a coverage's candidates in our DFT code, with other functionals' single points (81 atoms): 5,856 s on 32 vCPUs (Intel Xeon).", "relaxations with a learned potential, and not DFT (81 atoms): 1 s on one shared H100."]}